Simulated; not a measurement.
{"formula": "HfAgAu6", "space_group": "C2/m", "property": "relaxed structure and formation energy", "method": {"name": "r²SCAN", "program": "our DFT code", "known_error": "On alloys and other crystals with few anions or none in our tests, it missed measured formation enthalpies by 0.05 eV per atom and volumes by 1.5% on average. Its competing phases and elements may have used any of our builds. Put on one zero, their energies agreed within 0.13 meV per atom in nine of ten, but about one magnetic run in fifty ended in another state."}, "notes": ["A learned potential took the relaxation's first steps, and DFT finished it. No distortion of lower symmetry was looked for, except any that an order of spins or orbitals brings, so the crystal may be unstable against one.", "The values with spin–orbit coupling rest on a further run, with no atom moved. All the others leave it out. In our tests on six compounds, our DFT code and VASP differed by 0.01 eV per atom on average in the coupling's effect on the formation energy.", "The hull is built from a list of measured and predicted phases of these elements, in the same method. Most of those were relaxed by a learned potential and then loosely by DFT, which in a few left the potential's cell as it was.", "In our tests the cohesive energies of 22 transition metals missed by 0.4 eV per atom on average, and a compound carries its elements' errors in proportion.", "The states at the Fermi level are averaged over about 0.1 eV.", "A label such as Au1 counts that element's sites, in the structure's order.", "The formation energy is relative to hcp Hf, fcc Ag and fcc Au.", "Our list of phases has no other structure of this formula, so none was compared."], "values": {"formation_energy_eV_per_atom": -0.27, "energy_above_hull_meV_per_atom": 26, "cohesive_energy_eV_per_atom": 3.99, "band_gap_eV": 0.0, "states_at_fermi_level_per_eV_per_atom": 0.36, "unenhanced_sommerfeld_coefficient_mJ_per_K2_per_mol_of_atoms": 0.85, "density_g_per_cm3": 17.17, "volume_Å3_per_atom": 17.75, "magnetic_order": "none", "formation_energy_with_spin_orbit_eV_per_atom": -0.28, "band_gap_with_spin_orbit_eV": 0.0, "states_at_fermi_level_with_spin_orbit_per_eV_per_atom": 0.38, "dimensions_of_bonding": 3, "is_polar": false, "nearest_neighbours_Å": {"Au–Au": 2.87, "Hf–Au": 2.9, "Ag–Au": 2.92}, "neighbours": {"Hf": "12 Au (2 at 2.90, 4 at 2.91 and 6 at 2.93 Å) [cuboctahedron]", "Ag": "12 Au (4 at 2.92, 4 at 2.93 and 4 at 2.97 Å) [cuboctahedron]", "Au1": "8 Au at 2.87 to 2.98 Å, 1 Hf at 2.90 Å and 3 Ag (2 at 2.92 and 1 at 2.93 Å) [cuboctahedron]", "Au2": "8 Au at 2.90 to 2.95 Å, 3 Hf (2 at 2.91 and 1 at 2.93 Å) and 1 Ag at 2.93 Å [cuboctahedron]", "Au3": "8 Au at 2.87 to 2.98 Å, 2 Hf at 2.93 Å and 2 Ag at 2.97 Å [cuboctahedron]"}, "lowest_mixture_of_other_formulas": [{"formula": "HfAu4", "space_group": "Pnma", "share_of_atoms": 0.625, "formation_energy_eV_per_atom": -0.433, "structure_is_by_analogy": true}, {"formula": "Ag2Au3", "space_group": "P4/m", "share_of_atoms": 0.208, "formation_energy_eV_per_atom": -0.071, "structure_is_from": "OQMD"}, {"formula": "AgAu3", "space_group": "Pm-3m", "share_of_atoms": 0.167, "formation_energy_eV_per_atom": -0.06, "structure_is_from": "the Materials Project"}], "energy_above_that_mixture_meV_per_atom": 26}, "structure": {"cell": {"a": 9.197, "b": 4.143, "c": 8.408, "beta": 117.57}, "sites": [["Hf", "2a", 0, 0, 0], ["Ag", "2c", 0, 0, 0.5], ["Au", "4i", 0.2479, 0, 0.3726], ["Au", "4i", 0.25, 0, 0.8768], ["Au", "4i", 0.4966, 0, 0.7521]], "relaxed_in": "r²SCAN", "before_relaxation": {"source": "a calculated one from the Alexandria database", "space_group": "C2/m", "cell": {"a": 9.341, "b": 4.131, "c": 8.529, "beta": 117.72}, "sites": [["Hf", "2a", 0, 0, 0], ["Ag", "2c", 0, 0, 0.5], ["Au", "4i", 0.2497, 0, 0.3722], ["Au", "4i", 0.25, 0, 0.8772], ["Au", "4i", 0.4957, 0, 0.7529]]}}, "notes_on_the_results": {"notes": ["No lower state came from starting with parallel or opposed spins."]}, "run_times": {"relaxation_and_ground_state": ["The learned potential PET-MAD, first guess at the structure, which DFT may not use (8 atoms): 14 s on 4 vCPUs (AMD EPYC).", "Our DFT code, r²SCAN single point, 7 runs (8 atoms): from 11 s (240 k-points, light settings) to 29 s (240 k-points, spin-polarised, light settings) on 4 vCPUs (AMD EPYC), summing to 2.0 min.", "Our DFT code, r²SCAN single point, 5 runs: from 11 s to 23 s (both of those: 16 atoms, 120 k-points, spin-polarised, light settings) on 16 vCPUs (AMD EPYC), summing to 80 s.", "Our DFT code, r²SCAN relaxation (8 atoms, 288 k-points, 6 steps): 15 s on 16 vCPUs (AMD EPYC).", "Our DFT code, r²SCAN single point with band energies (8 atoms, 375 k-points, bands at 432 k-points): 15 s on 16 vCPUs (AMD EPYC).", "Our DFT code, r²SCAN single point with density of states (8 atoms, 189 k-points, 1,512-point k-mesh for the density of states): 17 s on 16 vCPUs (AMD EPYC).", "Our DFT code, r²SCAN+SOC single point with density of states (8 atoms, 189 k-points, 1,512-point k-mesh for the density of states): 53 s on 16 vCPUs (AMD EPYC).", "Together these used 57 vCPU-minutes."]}}